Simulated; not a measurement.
{"formula": "Ba2N2I", "space_group": "C2/c", "property": "Bader charges", "method": {"name": "r²SCAN+rVV10, with Bader's analysis of the density", "program": "our DFT code", "known_error": "In our tests on over 100 crystals, our DFT code's and VASP's mean charges of an element differed by 0.01 e in the median, and by about 0.3 e at most, in perchlorates, where our DFT code's match a calculation with all the electrons."}, "notes": ["A Bader charge is not an oxidation state: in a salt it's usually smaller, and in an alloy it also counts how the atoms share the space.", "Our own script averages the atoms' charges, and gives any maximum of the density on a bond between two like atoms of a non-metal or metalloid to those atoms.", "Electrons between the atoms, as in an electride, count as an atom's unless the density has a maximum there.", "The values leave out spin–orbit coupling."], "caution": "The crystal's structure or ground state is in some doubt; see the notes after the results.", "values": {"mean_charges_e": {"Ba": 1.32, "N": -0.92, "I": -0.8}, "mean_basin_volumes_Å3": {"Ba": 27.5, "N": 15.7, "I": 47.3}}, "structure": {"cell": {"a": 16.725, "b": 4.44, "c": 7.322, "beta": 100.47}, "sites": [["Ba", "8f", 0.1561, 0.2087, 0.1568], ["N", "8f", 0.2283, 0.3572, 0.5248], ["I", "4e", 0, 0.7154, 0.25]], "relaxed_in": "r²SCAN+rVV10", "starting_structure": "a calculated one from the Alexandria database"}, "ground_state": {"method": "r²SCAN+rVV10", "program": "our DFT code", "energy_above_hull_meV_per_atom": 0, "magnetic_order": "antiferromagnetic"}, "notes_on_the_results": {"notes": ["The remaining notes are on the crystal's structure and ground state.", "Only some starts reach its moments, and DFT often gives such a metal moments that the real one lacks, so this one's may not be real.", "In its magnetic order, a distortion strains the crystal by up to 0.3%, which is averaged out in the structure that is given."]}, "run_times": {"this_property": ["Our DFT code, r²SCAN+rVV10 single point with Bader charges (20 atoms, 192 k-points, spin-polarised): 1.8 min on 16 vCPUs (AMD EPYC)."]}}